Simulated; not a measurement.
{"formula": "K4H3Cl", "space_group": "Cmmm", "property": "effective masses", "method": {"name": "r²SCAN+rVV10 without spin–orbit coupling or phonons, as the bare bands' conductivity masses, averaged over each edge's carriers at 300 K", "program": "The DFT code and BoltzTraP2 26.3.1", "known_error": "We have no test on bands as narrow as its holes', whose masses depend strongly on the functional, and whose real carriers often hop as small polarons, while in our tests the electrons' masses of 12 semiconductors were 8% off HSE06's."}, "notes": ["A carrier's mass is the harmonic mean over directions.", "The distance to the next band is the least at one k-point, among the states within 0.1 eV of the edge.", "Coordinates of k are in the reciprocal axes of the conventional cell.", "The remaining notes are on the crystal's structure and ground state.", "The gap in r²SCAN+rVV10 is typically 20 to 30% too narrow, by our tests."], "values": {"electron_mass_mₑ": 0.81, "electron_masses_by_direction_mₑ": {"along a": 0.49, "along c": 0.97, "along b": 1.5}, "electron_density_of_states_mass_mₑ": 0.9, "effective_density_of_conduction_states_at_300_K_per_cm3": 2.1e+19, "conduction_bottom_at": "Γ", "distance_to_the_next_conduction_band_eV": 0.51, "hole_mass_mₑ": 3.0, "hole_masses_by_direction_mₑ": {"along b": 2.7, "along c": 2.9, "along a": 3.6}, "hole_density_of_states_mass_mₑ": 6.4, "effective_density_of_valence_states_at_300_K_per_cm3": 4.1e+20, "valence_top_at": "zone-boundary point k = (0, 1, 0.5)", "distance_to_the_next_valence_band_eV": 0.06}, "structure": {"cell": {"a": 8.257, "b": 11.674, "c": 4.116}, "sites": [["K", "4g", 0.2685, 0, 0], ["K", "4j", 0, 0.2587, 0.5], ["H", "2c", 0.5, 0, 0.5], ["H", "4e", 0.25, 0.25, 0], ["Cl", "2d", 0, 0, 0.5]], "relaxed_in": "r²SCAN+rVV10", "starting_structure": "a calculated one from the Alexandria database"}, "ground_state": {"method": "r²SCAN+rVV10", "program": "dft", "energy_above_hull_meV_per_atom": 18, "magnetic_order": "none"}, "notes_on_the_results": {"notes": ["The valence band comes within 0.02 eV of its top at Γ too."]}, "run_times": {"this_property": ["r²SCAN+rVV10 single point with band energies (8 atoms, 54 k-points, bands at 54 k-points): 7 s on 4 vCPUs (Intel Xeon).", "r²SCAN+rVV10 single point with band energies, 4 runs (8 atoms, 54 k-points): from 4 s (bands at 278 k-points) to 8 s (bands at 253 k-points) on 16 vCPUs, summing to 24 s.", "BoltzTraP2, band interpolation and Boltzmann transport (8 atoms, 5 bands, 553 irreducible k-points): 5 s on 4 vCPUs (Intel Xeon).", "Together these used 7.2 vCPU-minutes."]}}